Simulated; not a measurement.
{"formula": "La4CoMn3O12", "space_group": "P-1", "property": "magnetic ground state among collinear orders", "method": {"name": "r²SCAN+U (U = 2.3 eV on Co and 1.7 eV on Mn)", "program": "dft", "known_error": "On oxides and halides with a U in our tests, it told rightly whether a magnet has a net moment or is an antiferromagnet in 158 of 184, missed measured ordered moments by 0.3 μB on average, and gave an order to 10 of 11 that really have none. Its competing phases and elements may have used one too. Put on one zero, their energies agreed within 0.13 meV per atom in nine of ten, but about one magnetic run in fifty ended in another state."}, "notes": ["The moments are spins alone, and a site's is that within a sphere whose radius is about 0.4 of its atom's shortest bond.", "A label such as Mn1 counts that element's sites, in the structure's order."], "caution": "Some of these results are doubtful; see the notes after them.", "values": {"magnetic_order": "ferromagnetic", "kind_of_order_is_decided_in_this_method": false, "net_moment_μB_per_formula_unit": 14.0, "magnetisation_T": 0.68, "site_moments_μB": {"Co": 2.54, "Mn1": 3.33, "Mn2": 2.87, "Mn3": 3.38}, "list_of_orders": [{"order": "parallel spins", "energy_meV_per_magnetic_atom": 0}, {"order": "spins opposed in half of the Co–Mn2 pairs at 3.90 Å, half of the Mn1–Mn3 pairs at 3.90 Å, none of the Co–Mn1 pairs at 3.91 Å and none of the Co–Mn2 pairs at 3.94 Å", "energy_meV_per_magnetic_atom": 18.9}, {"order": "spins opposed in none of the Co–Mn2 pairs at 3.90 Å, none of the Mn1–Mn3 pairs at 3.90 Å, half of the Co–Mn1 pairs at 3.91 Å and none of the Co–Mn2 pairs at 3.94 Å", "energy_meV_per_magnetic_atom": 20}, {"order": "Co opposed to Mn (spins opposed in all of the Co–Mn2 pairs at 3.90 Å, none of the Mn1–Mn3 pairs at 3.90 Å, all of the Co–Mn1 pairs at 3.91 Å and all of the Co–Mn2 pairs at 3.94 Å)", "energy_meV_per_magnetic_atom": 50}, {"order": "spins opposed in all of the Co–Mn2 pairs at 3.90 Å, all of the Mn1–Mn3 pairs at 3.90 Å, all of the Co–Mn1 pairs at 3.91 Å and all of the Co–Mn2 pairs at 3.94 Å", "energy_meV_per_magnetic_atom": 142}]}, "structure": {"cell": {"a": 5.526, "b": 5.563, "c": 7.825, "alpha": 89.8, "beta": 90.16, "gamma": 90.67}, "sites": [["La", "2i", 0.0101, 0.4643, 0.2475], ["La", "2i", 0.4965, 0.9689, 0.248], ["Co", "1a", 0, 0, 0], ["Mn", "1b", 0, 0, 0.5], ["Mn", "1e", 0.5, 0.5, 0], ["Mn", "1h", 0.5, 0.5, 0.5], ["O", "2i", 0.0688, 0.9897, 0.7416], ["O", "2i", 0.2285, 0.7043, 0.4615], ["O", "2i", 0.2317, 0.7117, 0.037], ["O", "2i", 0.2814, 0.2112, 0.4611], ["O", "2i", 0.2902, 0.2291, 0.0401], ["O", "2i", 0.4249, 0.4871, 0.7586]], "relaxed_in": "r²SCAN+U (U = 2.3 eV on Co and 1.7 eV on Mn)", "starting_structure": "a guess, made by putting other elements into another crystal's structure, and relaxing or resizing it with learned potentials"}, "ground_state": {"method": "r²SCAN+U", "program": "dft", "energy_above_hull_meV_per_atom": 0}, "notes_on_the_results": {"notes": ["By their coarse meshes of k-points, the list's energies can be several meV off.", "The pairs that O bridges at over 140° are Co–O–Mn at 3.90 Å (157 to 158°) and 3.94 Å (159°); and Mn–O–Mn at 3.90 Å (156°) and 3.94 Å (157°).", "This is the lowest state found from 36 collinear starts. The list's distances and energies, per Co or Mn atom, are from rougher runs with fewer k-points, on the structure relaxed from parallel spins. With the two compared states relaxed and with the full k-points, the best other state lies 17.8 meV per Co or Mn atom higher. The gap depends on the magnetic order: on the k-points of the final runs in r²SCAN+U, an order with opposed spins at +17.8 meV per Co or Mn atom has a gap of about 0.5 eV, where the given order has none. The list leaves out further states, from +40 up.", "The electrons with a U may settle in several states, and this is the lowest that a search found in this cell.", "It is a half-metal, with its gap in the minority spin.", "The crystal comes out as a metal with its U, which suits insulators: a U favours moments, and an order of charges or orbitals that would open a gap can be missed."]}}